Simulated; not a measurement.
{"formula": "BaLa5", "space_group": "P4/mmm", "property": "relaxed structure and formation energy", "method": {"name": "r²SCAN", "program": "dft", "known_error": "On alloys and other crystals with few anions or none in our tests, it missed measured formation enthalpies by 0.05 eV per atom and volumes by 1.5% on average. Its competing phases and elements may have used any of our builds. Put on one zero, their energies agreed within 0.13 meV per atom in nine of ten, but about one magnetic run in fifty ended in another state."}, "notes": ["A learned potential took the relaxation's first steps, and DFT finished it. No distortion of lower symmetry was looked for, except any that an order of spins or orbitals brings, so the crystal may be unstable against one.", "The states at the Fermi level are averaged over about 0.1 eV.", "A label such as La1 counts that element's sites, in the structure's order.", "r²SCAN can give a metal moments that are too large, or that the real one lacks, and can choose the wrong order."], "caution": "Some of these results are doubtful; see the notes after them.", "values": {"formation_energy_eV_per_atom": null, "energy_above_hull_meV_per_atom": null, "cohesive_energy_eV_per_atom": 3.59, "band_gap_eV": 0.0, "states_at_fermi_level_per_eV_per_atom": 0.92, "unenhanced_sommerfeld_coefficient_mJ_per_K2_per_mol_of_atoms": 2.18, "density_g_per_cm3": 5.47, "volume_Å3_per_atom": 42.11, "magnetic_order": "antiferromagnetic", "kind_of_order_is_decided_in_this_method": true, "net_moment_μB_per_formula_unit": 0.0, "dimensions_of_bonding": 3, "is_polar": false, "nearest_neighbours_Å": {"La–La": 3.72, "Ba–Ba": 3.81}, "neighbours": {"Ba": "4 Ba at 3.81 Å and 8 La at 4.41 Å [distorted cuboctahedron]", "La1": "12 La (8 at 3.77 and 4 at 3.81 Å) [cuboctahedron]", "La2": "12 La (4 at 3.72, 4 at 3.77 and 4 at 3.81 Å) [cuboctahedron]", "La3": "8 La (4 at 3.72 and 4 at 3.81 Å) and 4 Ba at 4.41 Å [cuboctahedron]"}, "lowest_mixture_of_other_formulas": null, "energy_above_that_mixture_meV_per_atom": null}, "structure": {"cell": {"a": 3.815, "c": 17.362}, "sites": [["Ba", "1a", 0, 0, 0], ["La", "1d", 0.5, 0.5, 0.5], ["La", "2g", 0, 0, 0.3482], ["La", "2h", 0.5, 0.5, 0.2007]], "relaxed_in": "r²SCAN", "before_relaxation": {"source": "a calculated one from the Alexandria database", "space_group": "P4/mmm", "cell": {"a": 3.774, "c": 16.558}, "sites": [["Ba", "1a", 0, 0, 0], ["La", "1d", 0.5, 0.5, 0.5], ["La", "2g", 0, 0, 0.3405], ["La", "2h", 0.5, 0.5, 0.1937]]}}, "notes_on_the_results": {"notes": ["Another structure of this formula, one built by analogy in space group Cm, lies 51 meV per atom above the crystal.", "Against the structure on which the magnetic orders were first compared, the lowest one's relaxation strains the crystal by up to 2.8% and shifts atoms by up to 0.11 Å.", "The search for the ground state also went on from the structure and moments of another calculation of this crystal, which had ended lower than its usual starts, and whose times aren't counted here."]}, "run_times": {"relaxation_and_ground_state": ["The learned potential PET-MAD, first guess at the structure, which DFT may not use (6 atoms): 11 s on 4 vCPUs (AMD EPYC).", "r²SCAN single point, 13 runs: from 7 s (6 atoms, 243 k-points, light settings) to 70 s (12 atoms, 98 k-points, spin-polarised, light settings) on 4 vCPUs, summing to 5.8 min.", "r²SCAN single point, 5 runs (spin-polarised, light settings): from 24 s (12 atoms, 128 k-points) to 78 s (24 atoms, 64 k-points) on 16 vCPUs, summing to 3.4 min.", "r²SCAN relaxation, 6 runs (spin-polarised): from 14 s (6 atoms, 196 k-points, 2 steps) to 91 s (12 atoms, 200 k-points, 3 steps) on 16 vCPUs, summing to 5.1 min.", "r²SCAN single point, 6 runs (6 atoms, 324 k-points, spin-polarised): 2.6 to 4.8 min each on 4 vCPUs (Intel Xeon), summing to 24 min.", "r²SCAN relaxation, 4 runs (6 atoms, spin-polarised): from 78 s to 4.5 min (both of those: 196 k-points, 6 steps) on 4 vCPUs (Intel Xeon), summing to 12 min.", "r²SCAN single point with band energies (6 atoms, 324 k-points, bands at 111 k-points, spin-polarised): 2.8 min on 4 vCPUs (Intel Xeon).", "Together these used 5.2 vCPU-hours."]}}